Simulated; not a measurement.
{"formula": "Mg5Pd3", "space_group": "I4/mcm", "property": "orbital make-up of the electronic states", "method": {"name": "r²SCAN, with Löwdin's projections of the states", "program": "our DFT code", "known_error": "In our tests on 61 crystals, our DFT code and VASP agreed within 0.05 eV on a centre and 1 point on a share nine times in ten, but another choice of orbitals often changes a share by 10 to 60% of itself, and typically moves a centre by 0.1 eV, or by 0.3 for an early metal's d and 0.7 for a metal's p."}, "notes": ["Our DFT code projects the states on free atoms' orbitals, made orthogonal by Löwdin's method, and our own script averages over energy, so counts and shares are approximate.", "A shell's centre is the mean energy of the middle 80% of its filled states, over all its element's atoms, and its marks are the means around their 10% and 90% points. Its count includes its share of the bonds, so a formally empty shell has one too.", "Energies are from the Fermi level, and states are counted down to −12 eV. A shell may have gaps between its marks, so its centre is a mean and needn't be a level. Weight in a distant band can pull a mark far out, and the centre too.", "Densities of states are of both spins, and are converged to about 5%, except beside narrow peaks and in dips. Those at the Fermi level are averaged over about 0.1 eV, so beside a steep edge they take in its tail."], "caution": "Some of these results are doubtful; see the notes after them.", "structure": {"cell": {"a": 10.264, "c": 5.349}, "sites": [["Mg", "4b", 0, 0.5, 0.25], ["Mg", "16k", 0.0771, 0.2172, 0], ["Pd", "4a", 0, 0, 0.25], ["Pd", "8h", 0.1647, 0.6647, 0]], "relaxed_in": "r²SCAN", "starting_structure": "a calculated one from the Alexandria database"}, "values": {"filled_shells": {"Pd 4d": {"electrons_per_atom": 9.7, "centre_eV": -3.11, "lower_mark_eV": -4.2, "upper_mark_eV": -2.1}}, "states_at_the_fermi_level_per_eV_per_atom": 0.37, "mean_states_per_eV_per_atom_in_ranges_from_the_fermi_level": {"−1.5 to 0 eV": 0.33, "−0.3 to 0 eV": 0.36, "0 to 0.3 eV": 0.36, "0 to 1.5 eV": 0.28}, "shares_at_the_fermi_level_percent": {"Pd 4d": 12, "the rest": 88}, "states_at_the_fermi_level_per_eV_per_atom_of_its_element": {"Pd 4d": 0.12}}, "ground_state": {"method": "r²SCAN", "program": "our DFT code", "energy_above_hull_meV_per_atom": 43, "magnetic_order": "none"}, "notes_on_the_results": {"notes": ["Within 1.5 eV of the Fermi level the density of states, per eV and atom and averaged over about 0.1 eV, is highest (0.38) at the lower end of that range. Within 1.5 eV of the Fermi level it is lowest (0.15) at +1.25 eV.", "The rest of the states lies in shells that aren't named, such as most elements' outer s, or in no orbital, as between the atoms. At the Fermi level it is so large that the named shells are a poor description. Most metals' empty p shells aren't projected on, so their neighbours' counts and shares take in part of that weight."]}, "run_times": {"this_property": ["Our DFT code, r²SCAN single point with density of states (16 atoms, 8×8×8 k-mesh, 14×14×14 k-mesh for the density of states): 78 s on 16 vCPUs (Intel Xeon)."]}}